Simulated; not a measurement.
{"film": "ZrSi2", "face": "ZrSi₂(021)", "precursor": "Zr(N(CH3)2)3Cp", "co_reactants": ["SiH2Cl2"], "abbreviations": {"CpH": "cyclopentadiene, C5H6", "Cp": "cyclopentadienyl, C5H5"}, "about": "A calculated cycle of thermal atomic layer deposition (ALD), in growth on one face of the film itself, so it says nothing of nucleation on another material. Its values are calculated, and use a measurement only where they say so. The precursor and the process may never have been tried, and volatility wasn't calculated. * marks an adsorbed species, (g) a gas and (s) a solid. Formulas show which atoms are joined, and no multiple bonds.", "caveat": "In rev-vdW-DF2's tests of this slab with Cl, CO and an adatom, a finer k-mesh than the energies' moved an energy of adsorption by up to 0.02 eV (1.3%), a wider cell (where the site was the same) by 0.03 eV (2.3%), and more held layers by 0.10 eV (7.1%), where the percentages are of those energies' mean size. By rev-vdW-DF2's static energies this ending would take up more Si even at the film's Si-poor limit, so a lone fragment here binds to a face that would probably be partly covered.", "series": ["Thermal ALD on ZrSi₂(021) with SiH2Cl2, in which the metal's precursor changes", "Thermal ALD on ZrSi₂(021) from Zr(N(CH3)2)3Cp, in which the co-reactant changes", "Thermal ALD from Zr(N(CH3)2)3Cp and SiH2Cl2, in which the film or its face changes"], "conditions": "Zr(N(CH3)2)3Cp at 10 Pa for 2 s, then SiH2Cl2 at 100 Pa for 10 s, each followed by 5 s in vacuum.", "method": {"slab": "The slab was cut from the crystal at rev-vdW-DF2's lattice (a = 3.698, b = 14.789, c = 3.674 Å), and is 8.9 Å thick, with its lowest 56% of atoms held and Si outermost. In rev-vdW-DF2 it had the lowest surface energy, by only 2.8%, of 36 endings of 9 low-index faces that aren't polar, each in its smallest cell, at chemical potentials midway between those of the film's equilibria with its two neighbouring solids.", "dft": "Plane-wave PAW DFT in our DFT code. Each adsorbed fragment and each step was calculated alone on a slab about 11 to 14 Å wide. Learned potentials proposed poses and paths, and rev-vdW-DF2 gave the structures and the adsorbates' harmonic vibrations. r²SCAN+rVV10, optB88-vdW and RPBE are single points on those. optB88-vdW is close kin to rev-vdW-DF2, so their agreement shows little. RPBE has no dispersion, and can leave a molecule unbound on those structures, which acts as a false barrier to its landing, so its kinetics means little for bulky precursors.", "network": "The steps were listed by rule: the loss of each ligand, the scissions of small fragments, chosen transfers of H and of ligands, and the ways to volatile products. A step outside that list may be faster. A metal complex or silane that any of our cycles doses is taken only in the pose in which it lands, even where a step makes it on the face. Some have a form that is lower by 0.2 to about 2 eV, so such a step can be far too slow. A larger ligand breaks down only by the one or two routes that a rough search with the learned potential PET-MAD found easiest, and takes H in one order. That choice matters: for one Ru precursor, adding other cycles' carbon fragments cut the growth 7 to 600 times, and the precursor's own deposition thousands of times.", "rates": "Harmonic transition-state theory, on the adsorbates' own modes less a saddle's lowest, with those under 50 cm⁻¹ raised to that, and ideal gases with their full entropy. There's no tunnelling, and equivalent paths count once. Diffusion and a molecule's landing in its adsorbed state are assumed to have no barrier. An atom joins or leaves a solid, with no barrier, as a bare adatom. On a flat face a lone one usually lies well above the solid, so the last ligand may leave more easily at a real step or island. A metal atom can also do so with one of the face's O, as at a kink, and in a further run with one halogen. Either can give etching, which may or may not be real. Where DFT's layers of a compound film's own elements, or of Al or Zn, gather into islands, atoms also pass straight between those and the solids, which can speed etching as well as growth, though a step's values are a lone adatom's. Other atoms first have to leave theirs.", "simulation": "Our own mean-field rate equations, with 15 sites a nm² and nothing fitted to measurements, ran from the clean face for up to 100 cycles. Residues can go on building up for thousands, so even a growth that isn't marked as still changing may later fall, or stop. By-products never return, one with a metal, Si or B but no C or H leaves no faster than its vapour pressure in that functional allows (where it isn't also a reactant, and the calculated solids and 100 Pa of O2 can make it up; RPBE's is often many powers of ten above the others', and can give false etching), and the face keeps its structure. In a cycle, residues stay on top and block the face, and a solid that their chemical potentials favour is only noted. The precursor was also run by itself, on the steps that all its cycles on this face share, and once more with its metal's carbides, nitrides, oxides and phosphides free to grow and one atomic layer of the film within reach. Any carbon of its own can also become graphite, with no barrier, in a third such run, and in no other. In those three its own O, and its N except on a nitride, are crowded as its other fragments are. No other solid has a surface of its own, so the model can miss the growth of an oxide that ends a real window. The cycles ended sooner only where they repeated exactly, or were very slow to integrate. Any others are marked as still changing if their deposit varied by over 5% plus 0.005 atoms a nm² in the last 30, unless they swing. A swing's mean can depend on the time steps. The metal and each calculated compound of the film's two elements can grow, with no barrier to nucleation or to mixing, though a bare metal atom reaches a compound only through its pure solid, and one atomic layer of the earlier film can react in each cycle, or in the whole of a reactant's run by itself. Many windows rest on that depth. Si or B that nothing takes up stays adsorbed, so its dose limits itself by assumption. Bare foreign adatoms that are under 1e-20 a site name no solid, unless the face also holds islands of them, or bare carbon chains.", "crowding": "A fragment's binding weakens as in DFT's layers of it, or of one with the same two or more atoms other than H, and steeply beyond the densest, which a small cell can make too sharp for a large ligand. Any other, and NH3, is raised by the layer's spreading pressure times its van der Waals footprint, and if it's volatile by at most its binding. Any attraction in DFT's layers is left out, unless single atoms gather into islands. A gas with a calculated vapour pressure counts as volatile above 1e-4 Pa, a sharp switch that can itself start or stop the growth. Only this cycle's own layers lend their curves, so another cycle on this face may crowd the same fragment differently. A molecule that may lie on top of the layer takes almost no room, so one that evaporates slowly can pile up past a layer. A metal complex's saddle is raised as its reactants are, and any other by the mean of its two sides. There are no hydrogen bonds between unlike species, so NH3 and H2O are hindered too much. In 5678 of our rev-vdW-DF2 calculations of a fragment or a saddle in a layer of another, made after this rule was chosen, the mean rise was 0.52 eV, and 0.80 eV by this rule, whose mean error was 0.50 eV (77% of the rises' mean size). 40% of those layers were of O, CO, Cl or F, and 75% on pure metals. A full layer can jam, since a step's products need their whole size in it, which can give a false lack of growth. Growth can be very sensitive to those sizes: making one residue 7% smaller cut one cycle's a hundredfold, and giving fragments that differ only in H their own sizes, in place of one, moved some onsets by over 200 K, in several functionals alike. The model also assumes that H crowds only H, that bare metal atoms crowd only each other, that a co-reactant's own O, N, halogen, Si, B, Al or Zn species crowd only each other (but for O beside a halide or oxide precursor), and that all the rest crowd each other. In DFT's layers those groups do crowd each other. The assumption stands in for a real layer's defects and for reactions on top of it, so the groups' amounts can add up to more than a real face holds. One further run has a single group. Where a layer was calculated in two cells, and its lone fragment binds more strongly in the wider one than in the narrower, that gain is left out, as is any smaller repulsion."}, "checks_against_measurements": ["This model missed our pass mark against published processes (70% of each outcome right, and temperatures within 50 K, better than guessing their median and 75% in order). So did an earlier version, whose cases guided its changes. It ran at its own doses, on flat faces, and is fitted to no case, but wasn't built blind to any. Growth counted, self-limited or not, at any temperature that the paper tried, unless one foreign solid stayed favoured. The figures are rev-vdW-DF2's. Its new cases are too few for a pass. Of 6 processes that grew the metal, it grew it in 3, but all of those are just old cases with one more dose. In 6 that grew an oxide or a nitride, it grew no metal, but nothing else either. For 7 precursors, its temperatures of decomposition were a mean 219 K from the published ones (42% of the absolute temperature; +162 K with its sign), or 120 K (23%; +40 K) if their carbon can become graphite, against 85 K for guessing their median. Many of the published ones are only upper bounds, and one is disputed. On the old cases, which are no test of the changes, it grew the metal in 19 of the 24 that did (RPBE in 4, and rev-vdW-DF2 in 2 if every adsorbate crowds every other), and wrongly in 3 of the 11 that didn't. It was off by 78 K (16%; +58 K) in 18 lowest reported temperatures of growth, against 47 K for guessing, and by 267 K (50%; +255 K) in 8 of decomposition, or 126 K (24%; +37 K) with graphite, against 86 K. Temperatures outside 50 to 650 °C count as those ends, and without graphite 9 of the 15 precursors didn't decompose below 650 °C. Most of the processes that grew the metal burn the ligands of Ru, Rh or Ir, and none confirms the model's growth from a chloride, or of a silicide or an aluminide.", "The model also missed our pass mark on published processes for Co, Cu, Ni, Pt, W and four nitrides, with no silicide or aluminide among them. They were listed beforehand, but the model was then changed after runs on closely related cycles, and a few weren't calculated. In rev-vdW-DF2 it grew the metal in 13 of 15 that did (7 if every adsorbate crowds every other, and 4 in RPBE), though two of those were only a Cu precursor's own decomposition. The count stayed at 13 until more of nitrogen's steps were added, which made it 14, but that came after these results had been seen, so the gain is no test. It grew the metal in just 2 of 12 more that had been set aside as poorer tests. It grew a conducting nitride in 2 of 10 that did, and only from 450 °C. Of 28 that gave an oxide, another nitride or nothing, it wrongly grew the conductor in 11 (4 with that crowding), and nothing in 14. With O₂ or O₃ as the only co-reactant, all 12 processes of Co, Cu, Ni and W really gave oxides, but it gave the metal in 7. It was off by a mean 122 K (23% of the absolute temperature; +89 K with its sign) in 11 lowest reported temperatures of growth, most of all on the nitrides, against 79 K for guessing their median. In 11 temperatures of decomposition, many only bounds and none on Cu or Ni, it was off by 264 K (51%; +264 K), or 135 K (26%; +84 K) with graphite, against 66 K. Those figures count as 650 °C the 2 that didn't grow below that, and the 7 that didn't decompose (1 with graphite).", "Against the tabulated enthalpies of 26 whole reactions of 12 precursors (halides, carbonyls and RuO₄), for each molecule of precursor, the mean absolute error was 1.57 eV (47% of the mean size) in rev-vdW-DF2, 1.59 (47%) in r²SCAN+rVV10, 1.94 (57%) in optB88-vdW and 1.76 (52%) in RPBE. Every one was too far uphill in every method, so the methods' spread doesn't show this error. VASP repeated three of them in all but RPBE, and was a further 0.05 to 0.36 eV uphill (2% to 13% of the error). In rev-vdW-DF2, 93 differences between them of over 0.3 eV (5.1 on average) were 15% off, and 95% had the right sign. So rev-vdW-DF2 missed our pass mark (0.5 eV and 15%). For 3 that burn two precursors' ligands, the mean absolute error was 5.53 eV (8.9% of the mean size) in rev-vdW-DF2, 4.46 (7.1%) in r²SCAN+rVV10, 5.67 (9.1%) in optB88-vdW and 4.88 (7.8%) in RPBE. So rev-vdW-DF2 missed our pass mark (the same).", "Against 15 barriers of small molecules on Ru, Rh, Ir and NiAl, derived from measurements (three are those of functionals that match molecular beams, one of them RPBE), the mean absolute error was 0.41 eV (46% of the mean size) in rev-vdW-DF2, 0.50 (55%) in r²SCAN+rVV10, 0.35 (39%) in optB88-vdW and 0.16 (18%) in RPBE. On average rev-vdW-DF2 put the 7 from the gas 0.56 eV (77%) too low, the 5 splittings on the surface 0.29 eV (31%) too low and the 3 recombinations 0.28 eV (22%) too high. In rev-vdW-DF2, 29 differences between them of over 0.2 eV (0.87 on average) were 58% off, and 86% had the right sign. So rev-vdW-DF2 missed our pass mark (0.2 eV and 25%, with differences under 50% off and 85% right in sign). RPBE met it. Trends between faces are barely tested. No measured case had a halogen, a precursor or a large ligand, or was on Mo or a silicide.", "Against 9 binding energies of H, O and small molecules on Ru, Rh and Ir, derived from measurements, the mean absolute error was 0.33 eV (29% of the mean size) in rev-vdW-DF2, 0.49 (43%) in r²SCAN+rVV10, 0.33 (29%) in optB88-vdW and 0.29 (25%) in RPBE. In rev-vdW-DF2, all of them were too strong. RPBE's error is mostly that of NH₃ and two alkanes, which it binds too weakly or not at all. In rev-vdW-DF2, 7 differences between them of over 0.2 eV (0.61 on average) were 25% off, and 100% had the right sign. So rev-vdW-DF2 missed our pass mark (0.2 eV and 25%, with differences under 50% off and 85% right in sign). Trends between faces are barely tested. No measured case had a halogen, a precursor or a large ligand, or was on Mo or a compound."], "this_network": {"fragments": 115, "steps": {"with a saddle": 165, "with no saddle on their lowest proposed path": 1, "with an estimated top": 5, "dropped, since a fragment of theirs falls apart by itself": 1}, "layers": 20}, "how_steps_are_given": "Each functional's list is the reaction energy and the barrier (electronic, in eV), and log10 of the rate constant per second at 200, 300 and 400 °C. All are for the bare face, and count from reactants that lie apart, so crowding changes them. A rate is the constant times each reactant's coverage, and a landing's is for one site at its dose's pressure. The bonds and the prefactor are rev-vdW-DF2's, and the prefactor goes with the electronic barrier at 300 °C. The lists of fastest steps rank only scissions, chosen transfers and desorption, and not additions or most other reverse steps, which may be faster.", "cycle": {"simulation": "rev-vdW-DF2's at 400 °C", "outcome": "no growth of ZrSi2, with solid SiC favoured", "route": "A closed route for one unit of film, which doesn't run at any useful rate. It's pieced together from the commonest steps in any of that simulation's cycles, with a preference for taking up a co-reactant and for ordinary by-products.", "net": {"reaction": "Zr(N(CH3)2)3Cp(g) + 9/2 SiH2Cl2(g) → ZrSi2(s) + 3 CH3NCH2(g) + 5/2 SiCl2(g) + 5/2 C2H4(g) + 3/2 H2(g) + 4 HCl(g)", "electronic energy, and free energy at 200, 300 and 400 °C with each gas at 1 bar, in eV": {"rev-vdW-DF2": [10.28, 4.27, 3.12, 1.97], "r²SCAN+rVV10": [11.86, 5.86, 4.7, 3.55], "optB88-vdW": [10.77, 4.76, 3.6, 2.45], "RPBE": [8.91, 2.91, 1.75, 0.6]}, "agreement": "The functionals agree on the sign at 300 °C, where they differ by up to 2.95 eV, or 90% of its mean size."}, "doses": [{"dose": "Zr(N(CH3)2)3Cp", "sum": "Zr(N(CH3)2)3Cp(g) → Zr(Cp)* + 3 CH3NCH2(g) + 3/2 H2(g)", "steps": [{"step": "Zr(N(CH3)2)3Cp(g) → Zr(N(CH3)2)3(Cp)*", "rev-vdW-DF2": [-1.37, 0.0, 3.7, 3.6, 3.6], "r²SCAN+rVV10": [-1.52, 0.0, 3.7, 3.6, 3.6], "optB88-vdW": [-1.5, 0.0, 3.7, 3.6, 3.6], "RPBE": [0.45, 0.45, -9.8, -8.7, -7.9]}, {"step": "Zr(N(CH3)2)3(Cp)* → Zr(N(CH3)2)2(Cp)* + N(CH3)2*", "rev-vdW-DF2": [-2.08, 0.38, 8.2, 8.9, 9.4], "r²SCAN+rVV10": [-2.11, 0.39, 8.0, 8.8, 9.3], "optB88-vdW": [-1.91, 0.39, 8.0, 8.8, 9.3], "RPBE": [-0.93, 0.51, 6.8, 7.8, 8.4], "bonds_at_the_saddle": "Zr–N 3.18 Å", "log10_prefactor": 12.2}, {"step": "Zr(N(CH3)2)2(Cp)* → Zr(N(CH3)2)(Cp)* + N(CH3)2*", "rev-vdW-DF2": [-0.84, 0.3, 9.8, 10.4, 10.8], "r²SCAN+rVV10": [-0.92, 0.22, 10.7, 11.2, 11.5], "optB88-vdW": [-0.74, 0.32, 9.6, 10.2, 10.7], "RPBE": [-0.95, 0.0, 13.0, 13.1, 13.1], "bonds_at_the_saddle": "Zr–N 2.90 Å", "log10_prefactor": 13.1}, {"step": "Zr(N(CH3)2)(Cp)* → Zr(Cp)* + N(CH3)2*", "rev-vdW-DF2": [-0.73, 0.3, 9.8, 10.4, 10.8], "r²SCAN+rVV10": [-0.79, 0.28, 9.9, 10.5, 10.9], "optB88-vdW": [-0.68, 0.27, 10.1, 10.6, 11.0], "RPBE": [-0.91, 0.0, 13.0, 13.1, 13.1], "bonds_at_the_saddle": "Zr–N 2.88 Å", "log10_prefactor": 13.0}, {"step": "N(CH3)2* → CH3NCH2* + H*", "times": "3", "rev-vdW-DF2": [0.3, 1.29, 1.1, 3.2, 4.7], "r²SCAN+rVV10": [0.22, 1.4, 0.0, 2.3, 3.9], "optB88-vdW": [0.32, 1.35, 0.4, 2.6, 4.2], "RPBE": [0.37, 1.42, -0.3, 2.0, 3.7], "bonds_at_the_saddle": "C–H 1.78 Å", "log10_prefactor": 14.5}, {"step": "CH3NCH2* → CH3NCH2(g)", "times": "3", "rev-vdW-DF2": [1.79, 1.79, 0.0, 3.1, 5.3], "r²SCAN+rVV10": [1.98, 1.98, -2.1, 1.5, 3.9], "optB88-vdW": [1.78, 1.78, 0.1, 3.3, 5.4], "RPBE": [0.82, 0.82, 10.3, 11.7, 12.6], "log10_prefactor": 18.9}, {"step": "2 H* → H2*", "times": "3/2", "rev-vdW-DF2": [0.97, 1.3, 0.1, 2.5, 4.1], "r²SCAN+rVV10": [1.15, 1.46, -1.6, 1.0, 2.9], "optB88-vdW": [0.96, 1.33, -0.2, 2.1, 3.8], "RPBE": [0.93, 1.29, 0.2, 2.5, 4.1], "bonds_at_the_saddle": "H–H 1.20 Å", "log10_prefactor": 13.8}, {"step": "H2* → H2(g)", "times": "3/2", "rev-vdW-DF2": [0.14, 0.14, 13.0, 13.1, 13.1], "r²SCAN+rVV10": [0.17, 0.17, 13.0, 13.1, 13.1], "optB88-vdW": [0.11, 0.11, 13.0, 13.1, 13.1], "RPBE": [-0.06, 0.0, 13.0, 13.1, 13.1], "log10_prefactor": 14.3}]}, {"dose": "SiH2Cl2", "sum": "Zr(Cp)* + 9/2 SiH2Cl2(g) → ZrSi2(s) + 5/2 SiCl2(g) + 5/2 C2H4(g) + 4 HCl(g)", "steps": [{"step": "Zr(Cp)* → Zr(cyclo[CCHCHCHCH])* + H*", "rev-vdW-DF2": [0.34, 1.77, -5.3, -2.3, -0.1], "r²SCAN+rVV10": [0.32, 1.88, -6.6, -3.3, -1.0], "optB88-vdW": [0.43, 1.83, -6.0, -2.9, -0.6], "RPBE": [0.74, 2.05, -8.4, -4.8, -2.3], "bonds_at_the_saddle": "C–H 2.03 Å", "log10_prefactor": 13.2}, {"step": "Zr(cyclo[CCHCHCHCH])* → Zr* + cyclo[CCHCHCHCH]*", "rev-vdW-DF2": [0.97, 2.36, -11.2, -6.8, -3.8], "r²SCAN+rVV10": [1.06, 2.5, -12.7, -8.1, -4.8], "optB88-vdW": [0.95, 2.29, -10.5, -6.3, -3.3], "RPBE": [1.01, 2.18, -9.3, -5.3, -2.5], "bonds_at_the_saddle": "Zr–C 2.67 Å", "log10_prefactor": 13.9}, {"step": "cyclo[CCHCHCHCH]* → CHCHCHCHC*", "rev-vdW-DF2": [0.36, 0.97, 4.4, 6.0, 7.2], "r²SCAN+rVV10": [0.25, 1.01, 4.0, 5.7, 6.9], "optB88-vdW": [0.32, 0.98, 4.3, 6.0, 7.1], "RPBE": [0.28, 1.07, 3.3, 5.1, 6.5], "bonds_at_the_saddle": "C–C 2.09 Å", "log10_prefactor": 14.6}, {"step": "CHCHCHCHC* → CHCHC* + C2H2*", "rev-vdW-DF2": [-0.56, 0.67, 5.6, 6.8, 7.6], "r²SCAN+rVV10": [-0.6, 0.74, 4.9, 6.1, 7.0], "optB88-vdW": [-0.51, 0.76, 4.7, 6.0, 6.9], "RPBE": [-0.32, 1.0, 2.1, 3.9, 5.1], "bonds_at_the_saddle": "C–C 1.97 Å", "log10_prefactor": 12.7}, {"step": "SiH2Cl2(g) → SiH2Cl2*", "times": "9/2", "rev-vdW-DF2": [-0.47, 0.0, 4.9, 4.9, 4.8], "r²SCAN+rVV10": [-0.46, 0.0, 4.9, 4.9, 4.8], "optB88-vdW": [-0.5, 0.0, 4.9, 4.9, 4.8], "RPBE": [0.2, 0.2, -1.0, -0.4, 0.0]}, {"step": "SiH2Cl2* → SiHCl2* + H*", "times": "9/2", "rev-vdW-DF2": [-1.22, 0.1, 11.6, 11.8, 11.8], "r²SCAN+rVV10": [-1.39, 0.11, 11.5, 11.6, 11.7], "optB88-vdW": [-1.15, 0.14, 11.2, 11.4, 11.5], "RPBE": [-1.04, 0.16, 11.0, 11.3, 11.4], "bonds_at_the_saddle": "Si–H 1.63 Å", "log10_prefactor": 12.6}, {"step": "SiHCl2* → SiCl2* + H*", "times": "9/2", "rev-vdW-DF2": [-0.36, 0.43, 9.0, 9.7, 10.1], "r²SCAN+rVV10": [-0.45, 0.49, 8.3, 9.1, 9.7], "optB88-vdW": [-0.3, 0.53, 7.9, 8.8, 9.4], "RPBE": [-0.37, 0.58, 7.3, 8.3, 9.0], "bonds_at_the_saddle": "Si–H 2.02 Å", "log10_prefactor": 13.4}, {"step": "SiCl2* → SiCl* + Cl*", "times": "2", "rev-vdW-DF2": [-0.87, 0.21, 10.0, 10.4, 10.7], "r²SCAN+rVV10": [-0.89, 0.34, 8.7, 9.3, 9.8], "optB88-vdW": [-0.77, 0.26, 9.5, 10.0, 10.3], "RPBE": [-0.78, 0.3, 9.1, 9.6, 10.0], "bonds_at_the_saddle": "Si–Cl 2.30 Å", "log10_prefactor": 12.3}, {"step": "SiCl2* → SiCl2(g)", "times": "5/2", "rev-vdW-DF2": [2.33, 2.33, -7.0, -2.9, 0.0], "r²SCAN+rVV10": [2.73, 2.73, -11.3, -6.4, -3.0], "optB88-vdW": [2.27, 2.27, -6.4, -2.4, 0.4], "RPBE": [1.68, 1.68, -0.1, 2.8, 4.8], "log10_prefactor": 17.6}, {"step": "CHCHC* → CHCC* + H*", "rev-vdW-DF2": [0.22, 1.46, -0.6, 1.8, 3.6], "r²SCAN+rVV10": [0.15, 1.52, -1.3, 1.2, 3.1], "optB88-vdW": [0.23, 1.52, -1.3, 1.3, 3.1], "RPBE": [0.3, 1.57, -1.9, 0.8, 2.7], "bonds_at_the_saddle": "C–H 1.38 Å", "log10_prefactor": 14.6}, {"step": "CHCC* → CCC* + H*", "rev-vdW-DF2": [0.41, 1.41, -0.7, 1.7, 3.4], "r²SCAN+rVV10": [0.39, 1.49, -1.5, 1.1, 2.9], "optB88-vdW": [0.4, 1.45, -1.1, 1.4, 3.2], "RPBE": [0.48, 1.47, -1.3, 1.2, 3.0], "bonds_at_the_saddle": "C–H 1.51 Å", "log10_prefactor": 14.1}, {"step": "CCC* → C2* + C*", "rev-vdW-DF2": [-0.04, 1.38, -1.0, 1.5, 3.3], "r²SCAN+rVV10": [-0.2, 1.51, -2.3, 0.4, 2.3], "optB88-vdW": [-0.09, 1.35, -0.6, 1.8, 3.5], "RPBE": [0.04, 1.48, -2.0, 0.7, 2.6], "bonds_at_the_saddle": "C–C 1.91 Å", "log10_prefactor": 13.7}, {"step": "C2H2* → CHC* + H*", "rev-vdW-DF2": [0.2, 0.86, 5.6, 6.9, 7.9], "r²SCAN+rVV10": [0.22, 1.01, 4.0, 5.6, 6.8], "optB88-vdW": [0.19, 0.92, 4.9, 6.4, 7.4], "RPBE": [0.35, 0.99, 4.2, 5.8, 6.9], "bonds_at_the_saddle": "C–H 1.53 Å", "log10_prefactor": 14.5}, {"step": "SiCl* → Cl* + Si*", "times": "2", "rev-vdW-DF2": [-0.39, 0.64, 5.8, 7.0, 7.8], "r²SCAN+rVV10": [-0.43, 0.83, 3.8, 5.3, 6.4], "optB88-vdW": [-0.43, 0.59, 6.3, 7.4, 8.2], "RPBE": [-0.15, 0.93, 2.7, 4.4, 5.6], "bonds_at_the_saddle": "Si–Cl 2.58 Å", "log10_prefactor": 12.6}, {"step": "C2* + H* → CHC*", "rev-vdW-DF2": [0.05, 1.29, -0.3, 2.0, 3.6], "r²SCAN+rVV10": [0.19, 1.46, -2.1, 0.6, 2.4], "optB88-vdW": [0.07, 1.34, -0.8, 1.6, 3.3], "RPBE": [-0.05, 1.27, -0.1, 2.2, 3.8], "bonds_at_the_saddle": "C–H 1.63 Å", "log10_prefactor": 13.4}, {"step": "CHC* → CH* + C*", "times": "2", "rev-vdW-DF2": [-0.7, 1.15, 1.4, 3.5, 4.9], "r²SCAN+rVV10": [-0.84, 1.3, -0.1, 2.2, 3.8], "optB88-vdW": [-0.69, 1.14, 1.5, 3.5, 5.0], "RPBE": [-0.7, 1.21, 0.8, 2.9, 4.5], "bonds_at_the_saddle": "C–C 2.25 Å", "log10_prefactor": 13.6}, {"step": "Cl* + H* → HCl*", "times": "4", "rev-vdW-DF2": [2.0, 2.05, -7.4, -3.5, -0.8], "r²SCAN+rVV10": [2.19, 2.24, -9.5, -5.3, -2.3], "optB88-vdW": [1.99, 2.03, -7.3, -3.4, -0.7], "RPBE": [1.85, 1.85, -5.8, -2.2, 0.3], "bonds_at_the_saddle": "Cl–H 1.30 Å", "log10_prefactor": 14.5}, {"step": "HCl* → HCl(g)", "times": "4", "rev-vdW-DF2": [0.23, 0.23, 12.6, 12.9, 13.1], "r²SCAN+rVV10": [0.24, 0.24, 12.5, 12.8, 13.0], "optB88-vdW": [0.25, 0.25, 12.5, 12.8, 13.0], "RPBE": [-0.18, 0.0, 13.0, 13.1, 13.1], "log10_prefactor": 15.0}, {"step": "C* + H* → CH*", "times": "3", "rev-vdW-DF2": [-0.1, 1.52, -2.8, 0.0, 2.0], "r²SCAN+rVV10": [-0.07, 1.66, -4.2, -1.2, 1.0], "optB88-vdW": [-0.06, 1.54, -3.0, -0.1, 1.8], "RPBE": [-0.19, 1.47, -2.2, 0.5, 2.4], "bonds_at_the_saddle": "C–H 1.68 Å", "log10_prefactor": 13.4}, {"step": "CH* + H* → CH2*", "times": "5", "rev-vdW-DF2": [0.38, 1.14, 1.2, 3.3, 4.8], "r²SCAN+rVV10": [0.44, 1.33, -0.8, 1.6, 3.4], "optB88-vdW": [0.32, 1.15, 1.1, 3.2, 4.7], "RPBE": [0.29, 1.17, 0.9, 3.0, 4.5], "bonds_at_the_saddle": "C–H 1.63 Å", "log10_prefactor": 13.3}, {"step": "2 CH2* → C2H4*", "times": "5/2", "rev-vdW-DF2": [0.09, 0.79, 3.7, 5.2, 6.3], "r²SCAN+rVV10": [0.14, 0.91, 2.4, 4.1, 5.3], "optB88-vdW": [0.16, 0.86, 2.9, 4.5, 5.7], "RPBE": [0.08, 0.9, 2.5, 4.2, 5.4], "bonds_at_the_saddle": "C–C 2.06 Å", "log10_prefactor": 12.1}, {"step": "C2H4* → C2H4(g)", "times": "5/2", "rev-vdW-DF2": [1.25, 1.25, 4.0, 6.3, 7.8], "r²SCAN+rVV10": [1.45, 1.45, 1.9, 4.5, 6.3], "optB88-vdW": [1.18, 1.18, 4.9, 7.0, 8.4], "RPBE": [0.53, 0.53, 11.8, 12.7, 13.1], "log10_prefactor": 17.3}, {"step": "Zr* → Zr(s)", "reaction_energy_eV": {"rev-vdW-DF2": 0.42, "r²SCAN+rVV10": 0.54, "optB88-vdW": 0.37, "RPBE": 0.44}}, {"step": "1/2 Zr(s) + Si* → 1/2 ZrSi2(s)", "times": "2", "reaction_energy_eV": {"rev-vdW-DF2": -0.78, "r²SCAN+rVV10": -0.8, "optB88-vdW": -0.73, "RPBE": -0.72}}]}]}, "competing_reactions": {"fastest_steps_of_each_reactant_and_ligand": {"Zr(N(CH3)2)3(Cp)*": [{"step": "Zr(N(CH3)2)3(Cp)* → Zr(N(CH3)2)3Cp(g)", "rev-vdW-DF2": [1.37, 1.37, 7.1, 9.4, 11.0], "r²SCAN+rVV10": [1.52, 1.52, 5.5, 8.1, 9.9], "optB88-vdW": [1.5, 1.5, 5.7, 8.3, 10.1], "RPBE": [-0.45, 0.0, 13.0, 13.1, 13.1], "log10_prefactor": 21.4}, {"step": "Zr(N(CH3)2)3(Cp)* → Zr(N(CH3)2)2(Cp)* + N(CH3)2*", "values": "as above"}, {"step": "Zr(N(CH3)2)3(Cp)* → Zr(cyclo[CCHCHCHCH])(N(CH3)2)3* + H*", "rev-vdW-DF2": [-1.14, 0.52, 6.6, 7.4, 7.9], "r²SCAN+rVV10": [-1.29, 0.52, 6.6, 7.3, 7.9], "optB88-vdW": [-1.01, 0.64, 5.3, 6.3, 7.0], "RPBE": [-0.36, 1.09, 0.6, 2.4, 3.6], "bonds_at_the_saddle": "C–H 1.48 Å", "log10_prefactor": 11.9}], "SiH2Cl2*": [{"step": "SiH2Cl2* → SiH2Cl2(g)", "rev-vdW-DF2": [0.47, 0.47, 11.8, 12.5, 12.9], "r²SCAN+rVV10": [0.46, 0.46, 11.8, 12.5, 13.0], "optB88-vdW": [0.5, 0.5, 11.4, 12.1, 12.7], "RPBE": [-0.2, 0.0, 13.0, 13.1, 13.1], "log10_prefactor": 16.6}, {"step": "SiH2Cl2* → SiHCl2* + H*", "values": "as above"}, {"step": "SiH2Cl2* → SiH2Cl* + Cl*", "note": "Its top is the highest of several saddles.", "rev-vdW-DF2": [-1.54, 0.2, 10.3, 10.6, 10.9], "r²SCAN+rVV10": [-1.68, 0.22, 10.1, 10.5, 10.7], "optB88-vdW": [-1.47, 0.24, 9.9, 10.3, 10.6], "RPBE": [-1.26, 0.29, 9.4, 9.9, 10.2], "bonds_at_the_saddle": "Si–Cl 2.07 Å", "log10_prefactor": 12.4}], "N(CH3)2*": [{"step": "N(CH3)2* → CH3NCH2* + H*", "values": "as above"}], "(Cp)*": [{"step": "(Cp)* → cyclo[CCHCHCHCH]* + H*", "rev-vdW-DF2": [-0.56, 1.07, 3.6, 5.3, 6.5], "r²SCAN+rVV10": [-0.57, 1.17, 2.5, 4.4, 5.7], "optB88-vdW": [-0.52, 1.09, 3.3, 5.1, 6.3], "RPBE": [-0.41, 0.96, 4.7, 6.2, 7.3], "bonds_at_the_saddle": "C–H 1.67 Å", "log10_prefactor": 14.7}]}, "the_precursor_alone": {"about": "One dose and purge of the precursor on the clean face at 400 °C, in rev-vdW-DF2's simulation.", "gases_given_off_less_taken_up_per_nm2": {"H2(g)": 3.0, "Zr(N(CH3)2)3Cp(g)": -0.36, "CH3NCH2(g)": 0.15, "HCN(g)": 0.0089}, "left_on_each_nm2": {"Si*": 5.0, "C*": 1.4, "N*": 0.92, "Zr(cyclo[CCHCHCHCH])*": 0.32, "CCC*": 0.16}, "one_of_its_routes": "Zr(N(CH3)2)3Cp(g) → Zr(cyclo[CCHCHCHCH])* + 3 CH3NCH2(g) + 2 H2(g)", "steps": [{"step": "Zr(N(CH3)2)3Cp(g) → Zr(N(CH3)2)3(Cp)*", "values": "as above"}, {"step": "Zr(N(CH3)2)3(Cp)* → Zr(N(CH3)2)2(Cp)* + N(CH3)2*", "values": "as above"}, {"step": "Zr(N(CH3)2)2(Cp)* → Zr(N(CH3)2)(Cp)* + N(CH3)2*", "values": "as above"}, {"step": "Zr(N(CH3)2)(Cp)* → Zr(Cp)* + N(CH3)2*", "values": "as above"}, {"step": "Zr(Cp)* → Zr(cyclo[CCHCHCHCH])* + H*", "values": "as above"}, {"step": "N(CH3)2* → CH3NCH2* + H*", "times": "3", "values": "as above"}, {"step": "CH3NCH2* → CH3NCH2(g)", "times": "3", "values": "as above"}, {"step": "2 H* → H2*", "times": "2", "values": "as above"}, {"step": "H2* → H2(g)", "times": "2", "values": "as above"}]}, "by_thermodynamics": {"about": "Each reactant's most favourable overall reaction by itself or with the film, whatever its rate, among the calculated solids and this network's gases, by rev-vdW-DF2's free energy at 300 °C.", "Zr(N(CH3)2)3Cp": {"reaction": "9 ZrSi2(s) + Zr(N(CH3)2)3Cp(g) → 7 ZrSi(s) + 11 SiC(s) + 3 ZrN(s) + 23/2 H2(g)", "electronic energy, and free energy at 200, 300 and 400 °C with each gas at 1 bar, in eV": {"rev-vdW-DF2": [-8.22, -15.51, -16.51, -17.52], "r²SCAN+rVV10": [-9.4, -16.69, -17.68, -18.7], "optB88-vdW": [-9.44, -16.73, -17.73, -18.74], "RPBE": [-3.82, -11.11, -12.1, -13.12]}, "agreement": "The functionals agree on the sign at 300 °C, where they differ by up to 5.63 eV, or 35% of its mean size."}, "SiH2Cl2": {"reaction": "1/2 ZrSi2(s) + SiH2Cl2(g) → 2 Si(s) + 1/2 ZrCl4(g) + H2(g)", "electronic energy, and free energy at 200, 300 and 400 °C with each gas at 1 bar, in eV": {"rev-vdW-DF2": [-0.41, -0.66, -0.7, -0.75], "r²SCAN+rVV10": [-0.39, -0.64, -0.68, -0.73], "optB88-vdW": [-0.57, -0.82, -0.86, -0.91], "RPBE": [-0.38, -0.63, -0.67, -0.72]}, "agreement": "The functionals agree on the sign at 300 °C, where they differ by up to 0.19 eV, or 26% of its mean size."}}, "decomposition_in_the_gas": {"method": "Single points in Gaussian bases in our DFT code, on PBE0-D3(BJ) structures, for the single steps that a search with the learned potential OrbMol-v2 found likeliest. Saddles have transition-state theory's rates, and bonds that break without one a ceiling, from rejoining at every collision. The rates are for 10 Pa of the vapour in 100 Pa of N2, and are forward ones alone, so less is lost where the products rejoin. Surfaces, chains and routes of several steps aren't counted, and can be far faster. Against 5 measured rates of silanes' and aluminium alkyls' eliminations at high pressure, the rates were off by a mean factor of 18.1 in ωB97M-V, 19.8 in PBE0-D3(BJ) and 86.0 in r²SCAN-D4. As free-energy barriers, in ωB97M-V, 8 differences between them of over 0.2 eV (0.68 on average) were 29% off, and 100% had the right sign. So ωB97M-V missed our pass mark (tenfold, with differences under 50% off and 85% right in sign). No transition metal's rate was checked, nor the slowing at low pressure. These rates aren't in the simulation.", "Zr(N(CH3)2)3Cp": {"fastest_at_400_°C": "Zr(N(CH3)2)3Cp → Zr(CH3NCH2)(N(CH3)2)Cp + HN(CH3)2", "log10 of the calculated channels' forward rate per second at 200, 300 and 400 °C": {"ωB97M-V": [-3.5, 0.3, 2.1], "PBE0-D3(BJ)": [-3.2, 0.6, 3.2], "r²SCAN-D4": [-3.8, 0.2, 3.0], "ωB97M(2)": [-3.7, 0.2, 2.3]}}, "SiH2Cl2": {"fastest_at_400_°C": "SiH2Cl2 → SiHCl + HCl", "log10 of the calculated channels' forward rate per second at 200, 300 and 400 °C": {"ωB97M-V": [-18.9, -13.3, -9.4], "PBE0-D3(BJ)": [-17.4, -12.1, -8.4], "r²SCAN-D4": [-18.2, -12.7, -8.9], "ωB97M(2)": [-19.7, -14.0, -10.0], "CCSD(T)": [-19.3, -13.6, -9.7]}}}}, "simulated_growth": {"about": "Simulated every 25 °C. Growth is the metal's atoms a nm² in the last cycle, and counts from 0.15. It's unlimited, as in chemical vapour deposition, if it's over 30 or if a dose of the precursor by itself still deposits over a quarter as much after 200 to 1,900 s of it, on the shared steps, which lack any traps or routes that this cycle's add. That deposit may then still be changing, by tenfold or more. What one reactant deposits otherwise is named at about that share, and etching is a net loss of the metal. Such rates assume an endless supply of gas. Self-limited growth needn't be saturated, since the cycle may clear the residues that stop a reactant by itself. A window is where growth is self-limited, the metal's share of the deposit is within 9 at.% of the film's, the precursor doesn't go on depositing with its residues, and no foreign solid is named. One is named only if it's favoured at the end of every dose (in unlimited growth, of the precursor's), among the elements and the incomplete set of compounds, nearly all binary, that were calculated. The face also has to hold over one atom a nm² of each of its foreign elements, even if only in whole ligands, so a solid may be favoured within a window too. Of several, the one that gains most for each of its atoms is named, though another may be more stable. All four functionals put every checked deposition from a halide, a carbonyl or RuO4 too far uphill, by about half of its enthalpy's mean size, so a lack of growth, or etching, may be false even where they agree.", "doubt": "The precursor's carbon has no sink in the model's main runs, so any that stays shuts the face, and limits the growth by assumption. A lack of deposition by the precursor alone, or a window's upper end, is therefore no sign that it's stable. In the other limit, if its carbon can also become graphite with no barrier, which may be too easy, the precursor alone still stops up to 650 °C in rev-vdW-DF2. Other residues, or fragments that don't reach bare C, can still shut the face, so that is no sign of stability either. ", "rev-vdW-DF2": {"outcomes": {"50 to 100 °C": "no growth of ZrSi2, with solid Si3N4 favoured", "125 to 200 °C": "no growth of ZrSi2, with solid SiC favoured", "225 °C": "no growth of ZrSi2, with solid Si3N4 favoured", "250 to 325 °C": "no growth of ZrSi2, with solid C favoured", "350 to 650 °C": "no growth of ZrSi2, with solid SiC favoured"}, "°C": [100, 150, 200, 250, 300, 350, 400], "Zr in a cycle": [0, 0, 0, 0, 0, 0, 0], "Si in a cycle": [0, 0, 0, 0, 0, 0, 0.0051], "Zr from the precursor alone, with no sink for its carbon": [0, 0, 0, 0, 0, 0, 0], "Zr from the precursor alone, if its residues can form solids, and its carbon graphite, with no barrier": [0, 0, 0, 0, 0, 0, 0], "still_changing_in_the_last_cycle": "450 to 600 °C", "C left in broken ligands by its first dose": [4.0, 7.3, 6.1, 3.3, 3.4, 3.2, 3.5], "at_400_°C_where_the_cycles_give_no_growth": {"left_on_each_nm2": {"Si*": 7.3, "N*": 1.9, "CCC*": 1.6, "Zr(cyclo[CCHCHCHCH])*": 0.92}, "most_limiting_step": "None was confirmed. Making Zr(cyclo[CCHCHCHCH])* → Zr* + cyclo[CCHCHCHCH]* ten times faster both ways raises the growth a few cycles later from 0.0025 to 0.022, the most of 1 tried that pile up no residue, but that gain fades. Over the last 20 of 200 more cycles the mean growth is 0.0018 with that haste, and 0.0019 without. No other step was followed so long."}}, "r²SCAN+rVV10": {"outcomes": {"50 to 150 °C": "no growth of ZrSi2, with solid Si3N4 favoured", "175 to 650 °C": "no growth of ZrSi2, with solid SiC favoured"}, "°C": [100, 150, 200, 250, 300, 350, 400], "Zr in a cycle": [0, 0, 0, 0, 0, 0, 0], "Si in a cycle": [0, 0, 0, 0, 0, 0, 0], "Zr from the precursor alone, with no sink for its carbon": [0, 0, 0, 0, 0, 0, 0], "Zr from the precursor alone, if its residues can form solids, and its carbon graphite, with no barrier": [0, 0, 0, 0, 0, 0, 0], "still_changing_in_the_last_cycle": "150 and 475 to 650 °C", "C left in broken ligands by its first dose": [3.7, 8.0, 8.7, 7.5, 5.0, 2.7, 3.3], "at_400_°C_where_the_cycles_give_no_growth": {"left_on_each_nm2": {"Si*": 7.3, "N*": 1.3, "Zr(Cp)*": 0.78, "CCC*": 0.75}, "most_limiting_step": "Zr(cyclo[CCHCHCHCH])* → Zr* + cyclo[CCHCHCHCH]*, in the dose and purge of SiH2Cl2. Its barrier on the bare face is 2.50 eV. Made ten times faster both ways, it raises the growth a few cycles later from 0.00016 to 0.0018, the most of 2 tried that pile up no residue. Over the last 20 of 200 more cycles the mean growth is 0.0016 with that haste, and 0.00019 without. It makes a bare adatom, which real growth may not need."}}, "optB88-vdW": {"outcomes": {"50 to 75 °C": "no growth of ZrSi2, with solid ZrN favoured", "100 °C": "no growth of ZrSi2, with solid Si3N4 favoured", "125 to 225 °C": "no growth of ZrSi2, with solid SiC favoured", "250 °C": "no growth of ZrSi2, with solid C favoured", "275 to 650 °C": "no growth of ZrSi2, with solid SiC favoured"}, "°C": [100, 150, 200, 250, 300, 350, 400], "Zr in a cycle": [0, 0, 0, 0, 0, 0, 0], "Si in a cycle": [0, 0, 0, 0, 0, 0, 0.0083], "Zr from the precursor alone, with no sink for its carbon": [0, 0, 0, 0, 0, 0, 0], "Zr from the precursor alone, if its residues can form solids, and its carbon graphite, with no barrier": [0, 0, 0, 0, 0, 0, 0.0054], "still_changing_in_the_last_cycle": "100, 425 to 450 and 550 to 600 °C", "C left in broken ligands by its first dose": [4.9, 8.3, 7.7, 4.9, 2.7, 3.5, 4.1], "at_400_°C_where_the_cycles_give_no_growth": {"left_on_each_nm2": {"Si*": 6.6, "CCC*": 1.4, "N*": 1.2, "Zr(Cp)*": 0.64}, "most_limiting_step": "The face is still slowly filling with C, of which the doses remove less than they bring."}}, "RPBE": {"outcomes": {"50 to 650 °C": "no growth of ZrSi2"}, "°C": [100, 150, 200, 250, 300, 350, 400], "Zr in a cycle": [0, 0, 0, 0, 0, 0, 0], "Si in a cycle": [0, 0, 0, 0, 0, 0, 0], "Zr from the precursor alone, with no sink for its carbon": [0, 0, 0, 0, 0, 0, 0], "Zr from the precursor alone, if its residues can form solids, and its carbon graphite, with no barrier": [0, 0, 0, 0, 0, 0, 0], "C left in broken ligands by its first dose": [0, 0, 0, 0, 0, 0, 0], "at_400_°C_where_the_cycles_give_no_growth": {"left_on_each_nm2": {"Si*": 6.6}}}, "rev-vdW-DF2, if every adsorbate crowds every other": {"50 to 200 °C": "no growth of ZrSi2, with solid SiC favoured", "225 °C": "no growth of ZrSi2, with solid C favoured", "250 to 300 °C": "no growth of ZrSi2, with solid SiC favoured", "325 to 375 °C": "no growth of ZrSi2, with solid C favoured", "400 to 650 °C": "no growth of ZrSi2"}, "rev-vdW-DF2, if a metal atom can join or leave the film with one halogen, as at a kink": {"50 to 100 °C": "no growth of ZrSi2, with solid Si3N4 favoured", "125 to 200 °C": "no growth of ZrSi2, with solid SiC favoured", "225 °C": "no growth of ZrSi2, with solid Si3N4 favoured", "250 to 300 °C": "no growth of ZrSi2, with solid C favoured", "325 to 350 °C": "no growth of ZrSi2, with solid Si3N4 favoured", "375 to 650 °C": "no growth of ZrSi2, with solid SiC favoured"}}, "one_simulated_cycle": {"about": "Cycle 100 of rev-vdW-DF2's simulation at 400 °C, on each nm². Only the largest amounts are given.", "doses": [{"dose": "Zr(N(CH3)2)3Cp", "gases_given_off_less_taken_up": {"H2(g)": 0.082}, "left_after_its_purge": {"Si*": 7.3, "N*": 1.9, "CCC*": 1.7, "Zr(cyclo[CCHCHCHCH])*": 1.0, "CHCC*": 0.079, "C*": 0.065}, "change_in_solids": {}}, {"dose": "SiH2Cl2", "gases_given_off_less_taken_up": {"SiH2Cl2(g)": -36, "SiCl2(g)": 36, "H2(g)": 36, "HCl(g)": 0.024}, "left_after_its_purge": {"Si*": 7.3, "N*": 1.9, "CCC*": 1.6, "Zr(cyclo[CCHCHCHCH])*": 0.92, "CHCC*": 0.16, "Zr(Cp)*": 0.13}, "change_in_solids": {}}], "atoms_still_piling_up_in_each_cycle": {"Si": 0.0071}}, "simulated_window_up_to_400_°C": {"rev-vdW-DF2": "none", "r²SCAN+rVV10": "none", "optB88-vdW": "none", "RPBE": "none", "agreement": "No functional has one.", "rev-vdW-DF2, if every adsorbate crowds every other": "none", "rev-vdW-DF2, if a metal atom can join or leave the film with one halogen, as at a kink": "none"}}